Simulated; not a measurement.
{"formula": "HfNbIr2", "space_group": "P4/mmm", "property": "relaxed structure and formation energy", "method": {"name": "r²SCAN", "program": "dft", "known_error": "On alloys and other crystals with few anions or none in our tests, it missed measured formation enthalpies by 0.05 eV per atom and volumes by 1.5% on average. Its competing phases and elements may have used any of our builds. Put on one zero, their energies agreed within 0.13 meV per atom in nine of ten, but about one magnetic run in fifty ended in another state."}, "notes": ["A learned potential took the relaxation's first steps, and DFT finished it. No distortion of lower symmetry was looked for, except any that an order of spins or orbitals brings, so the crystal may be unstable against one.", "The values with spin–orbit coupling rest on a further run, with no atom moved. All the others leave it out.", "The hull is built from a list of measured and predicted phases of these elements, in the same method. Most of those were relaxed by a learned potential and then loosely by DFT, which in a few left the potential's cell as it was.", "In our tests the cohesive energies of 22 transition metals missed by 0.4 eV per atom on average, and a compound carries its elements' errors in proportion.", "The states at the Fermi level are averaged over about 0.1 eV.", "The formation energy is relative to hcp Hf, bcc Nb and fcc Ir.", "Our list of phases has no other structure of this formula, so none was compared."], "structure": {"cell": {"a": 2.972, "c": 7.492}, "sites": [["Hf", "1a", 0, 0, 0], ["Nb", "1b", 0, 0, 0.5], ["Ir", "2h", 0.5, 0.5, 0.2498]], "relaxed_in": "r²SCAN", "before_relaxation": {"source": "a calculated one from the Alexandria database", "space_group": "P4/mmm", "cell": {"a": 2.99, "c": 7.525}, "sites": [["Hf", "1a", 0, 0, 0], ["Nb", "1b", 0, 0, 0.5], ["Ir", "2h", 0.5, 0.5, 0.2461]]}}, "values": {"formation_energy_eV_per_atom": -0.728, "energy_above_hull_meV_per_atom": 94, "cohesive_energy_eV_per_atom": 7.49, "band_gap_eV": 0.0, "states_at_fermi_level_per_eV_per_atom": 0.75, "unenhanced_sommerfeld_coefficient_mJ_per_K2_per_mol_of_atoms": 1.78, "density_g_per_cm3": 16.46, "volume_Å3_per_atom": 16.54, "magnetic_order": "none", "formation_energy_with_spin_orbit_eV_per_atom": -0.73, "band_gap_with_spin_orbit_eV": 0.0, "states_at_fermi_level_with_spin_orbit_per_eV_per_atom": 0.73, "dimensions_of_bonding": 3, "is_polar": false, "nearest_neighbours_Å": {"Hf–Ir": 2.81, "Nb–Ir": 2.82}, "neighbours": {"Hf": "8 Ir at 2.81 Å and 4 Hf at 2.97 Å [cuboctahedron]", "Nb": "8 Ir at 2.82 Å and 4 Nb at 2.97 Å [cuboctahedron]", "Ir": "4 Hf at 2.81 Å, 4 Nb at 2.82 Å and 4 Ir at 2.97 Å [cuboctahedron]"}, "shortest_distances_of_other_pairs_Å": {"Hf–Nb": 3.75}, "lowest_mixture_of_other_formulas": [{"formula": "HfIr", "space_group": "Cmcm", "share_of_atoms": 0.5, "formation_energy_eV_per_atom": -1.053, "structure_is_by_analogy": true}, {"formula": "NbIr", "space_group": "Cmcm", "share_of_atoms": 0.5, "formation_energy_eV_per_atom": -0.59}], "energy_above_that_mixture_meV_per_atom": 94}, "notes_on_the_results": {"notes": ["No lower state came from starting with parallel or opposed spins. The first, coarse run had moments, which died in the relaxation."]}, "run_times": {"relaxation_and_ground_state": ["The learned potential PET-MAD, first guess at the structure, which DFT may not use (4 atoms): 13 s on 4 vCPUs (AMD EPYC).", "r²SCAN single point, 16 runs: from 7 s (4 atoms, 486 k-points, light settings) to 28 s (8 atoms, 288 k-points, spin-polarised, light settings) on 4 vCPUs (Intel Xeon), summing to 3.6 min.", "r²SCAN relaxation, 2 runs (4 atoms, 588 k-points, spin-polarised, 7 steps): 27 to 28 s each on 4 vCPUs (Intel Xeon).", "r²SCAN relaxation (4 atoms, 3,072 k-points, 7 steps): 12 s on 16 vCPUs (AMD EPYC).", "r²SCAN single point with band energies (4 atoms, 726 k-points, bands at 286 k-points): 12 s on 4 vCPUs (Intel Xeon).", "r²SCAN single point with density of states (4 atoms, 2,000 k-points): 20 s on 4 vCPUs (Intel Xeon).", "r²SCAN+SOC single point with density of states (4 atoms, 2,000 k-points): 11 s on 16 vCPUs (AMD EPYC).", "Together these used 27 vCPU-minutes."]}}